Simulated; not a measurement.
{"title": "In in place of Ga, by its depth in GaN(11-20)", "sort": "surface segregation", "process": "epitaxy on GaN from the vapour, or its doping, pretreatment or contamination", "equation": "In (deep) + Ga (shallow) → In (shallow) + Ga (deep)", "surface": "GaN(11-20): the unreconstructed a-plane. It is clean.", "series": [{"series": "surface segregation, as the face changes (dopant: In; its sublattice: cation sites; crystal: GaN; cover: none)", "what_changes": "the face", "here": "(11-20)"}, {"series": "surface segregation, as the dopant changes (its sublattice: cation sites; crystal: GaN; face: (11-20); cover: none)", "what_changes": "the dopant", "here": "In"}, {"series": "surface segregation, as the crystal changes (dopant: In; its sublattice: cation sites; face: (11-20); cover: none)", "what_changes": "the crystal", "here": "GaN"}], "method": {"slab": "The slab has 8 atomic layers, and was built at the bulk's r²SCAN+rVV10 lattice constants. Its lowest layer is held, as is the underside's ending of H. The top's reconstruction and cover were chosen, and weren't tested against others. The dopant was relaxed from the lattice's sites. No other form, such as an interstitial, was searched for. For this record DFT relaxed all but the 32 held atoms of the slab's 144 (Ga₆₃InN₆₄H₁₆), in a periodic cell of 11.01 by 10.35 Å at 90° (1.14 nm²) that is 25 Å high.", "dft": "Plane-wave PAW DFT in our DFT code, with a cutoff of 510 eV (around which the plane waves fade out), a 2×2 mesh of k-points shifted from Γ by 0.5 and 0.5 of a step, Gaussian smearing of 0.02 eV and a dipole correction. Structures were converged on r²SCAN+rVV10's own forces, to 0.03 eV/Å unless a doubt says otherwise, by our optimiser, in which a learned potential only chooses the next point. Each energy is then a single point with a search for lower electronic states, magnetic ones included. The values in HSE06-D3(BJ), rev-vdW-DF2, RPBE and ωB97M-V are such single points on r²SCAN+rVV10's structures, and not those methods' own minima or saddles. RPBE has no dispersion term, so can put a state that dispersion binds, as it does a large adsorbed molecule, far too high.", "search": "Each slab was relaxed by DFT from the built lattice, with no search for rebuilt forms, so a lower form may exist."}, "known_errors": ["This sort of step missed our check against measurements. Against 6 measured segregation enthalpies on Si(001) and Ge(001), r²SCAN+rVV10 was off by 0.29 eV on average (53% of their mean size), and too low in 4. On the same structures the error was 0.30 eV (53%) in HSE06-D3(BJ), 0.26 eV (47%) in rev-vdW-DF2, 0.28 eV (51%) in RPBE. Of 9 differences over 0.3 eV between those cases, r²SCAN+rVV10 had the right sign in 8, and was off by 0.39 eV (72%) on average. The references are all one laboratory's, from growth that may not have reached equilibrium, and no compound was checked.", "On our structures, mostly of non-metals, VASP's single points repeated 133 of r²SCAN+rVV10's barriers to 0.008 eV on average (1% of their mean size), and 159 reaction energies to 0.012 eV (1%). A finer k-mesh moved such values by under 0.01 eV on average (under 1%), and by 0.17 eV at most.", "Segregation energies can depend more on the k-mesh than that average, where the dopant gives a carrier. A dopant can also give its carrier to the surface's own states, and its energy then needn't have levelled off by the deep reference's layer.", "Energies are electronic ones, extrapolated to no smearing, with no zero-point, thermal or entropy terms and no spin–orbit coupling. They hold for this slab and coverage, and the slab's size wasn't varied for this case."], "values": [{"quantity": "segregation energy to the top atomic layer", "definition": "The neutral slab's energy with the In atom there, less that with it in the fifth atomic layer, so it's negative where the shallower site is favoured. There is one In atom to 114 Å² of the face, so neither state is the dilute bulk's.", "eV": {"r²SCAN+rVV10": -0.28, "HSE06-D3(BJ)": -0.21, "rev-vdW-DF2": -0.36, "RPBE": -0.41, "ωB97M-V": -0.19}, "agreement": "The slab's 4 methods with dispersion agree on the sign, and span 0.17 eV, or 61% of r²SCAN+rVV10's value. RPBE, without dispersion, has the same sign as r²SCAN+rVV10."}, {"quantity": "segregation energy to the second atomic layer", "definition": "As for the value before, at this site.", "eV": {"r²SCAN+rVV10": -0.05, "HSE06-D3(BJ)": -0.03, "rev-vdW-DF2": -0.06, "RPBE": -0.08, "ωB97M-V": -0.03}, "agreement": "The slab's 4 methods with dispersion agree on the sign, and span 0.03 eV. RPBE, without dispersion, has the same sign as r²SCAN+rVV10."}, {"quantity": "segregation energy to the third atomic layer", "definition": "As for the value before, at this site.", "eV": {"r²SCAN+rVV10": -0.08, "HSE06-D3(BJ)": -0.07, "rev-vdW-DF2": -0.07, "RPBE": -0.07, "ωB97M-V": -0.07}, "agreement": "The slab's 4 methods with dispersion agree on the sign, and span 0.01 eV. RPBE, without dispersion, has the same sign as r²SCAN+rVV10."}, {"quantity": "segregation energy to the fourth atomic layer", "definition": "As for the value before, at this site.", "eV": {"r²SCAN+rVV10": 0.03, "HSE06-D3(BJ)": 0.03, "rev-vdW-DF2": 0.03, "RPBE": 0.02, "ωB97M-V": 0.03}, "agreement": "The slab's 4 methods with dispersion agree on the sign, and span 0.00 eV."}], "states": {"about": "All of these are r²SCAN+rVV10's, unless a key names another method. An atom's number is its place in the cell, and a bonded neighbour is any atom within about 1.3 times the sum of the covalent radii, which at a saddle can be a mere contact. A slab's gap and edges are those of the whole thin slab at its k-points, surface states and underside included, so they aren't the material's own. Those points omit Γ, so they can overstate even the slab's gap, and serve only to compare states. The dipole is the whole cell's, and is positive where its positive end is on top.", "each": [{"state": "In in the top atomic layer", "formula": "Ga₆₃InN₆₄H₁₆", "forms_relaxed_by_dft": 1, "bonded_neighbours_Å": {"In10": "N12 2.05, N7 2.07, N24 2.14"}, "bader_charges_e": {"In10": 1.5}, "gap_eV": {"r²SCAN+rVV10": 2.66, "HSE06-D3(BJ)": 3.45}, "band_edges_from_the_vacuum_eV": {"r²SCAN+rVV10": {"highest_filled": -6.03, "lowest_empty": -3.38}, "HSE06-D3(BJ)": {"highest_filled": -6.44, "lowest_empty": -2.99}}, "dipole_e_Å": 0.12, "positions_Å": "N7 4.41 4.48 18.52; In10 6.33 5.27 18.50; N12 6.48 7.32 18.53; N24 7.38 4.53 16.79"}, {"state": "In in the second atomic layer", "formula": "Ga₆₃InN₆₄H₁₆", "forms_relaxed_by_dft": 1, "bonded_neighbours_Å": {"In22": "N20 2.10, N4 2.11, N24 2.11, N36 2.16"}, "bader_charges_e": {"In22": 1.57}, "gap_eV": {"r²SCAN+rVV10": 2.96, "HSE06-D3(BJ)": 3.8}, "band_edges_from_the_vacuum_eV": {"r²SCAN+rVV10": {"highest_filled": -6.21, "lowest_empty": -3.25}, "HSE06-D3(BJ)": {"highest_filled": -6.63, "lowest_empty": -2.83}}, "dipole_e_Å": 0.01, "positions_Å": "N4 6.32 1.89 18.69; N20 9.33 1.92 16.87; In22 7.35 2.60 16.99; N24 7.34 4.71 16.86; N36 6.38 1.94 15.17"}, {"state": "In in the third atomic layer", "formula": "Ga₆₃InN₆₄H₁₆", "forms_relaxed_by_dft": 1, "bonded_neighbours_Å": {"In42": "N56 2.10, N39 2.11, N44 2.12, N24 2.14"}, "bader_charges_e": {"In42": 1.57}, "gap_eV": {"r²SCAN+rVV10": 3.0, "HSE06-D3(BJ)": 3.84}, "band_edges_from_the_vacuum_eV": {"r²SCAN+rVV10": {"highest_filled": -6.17, "lowest_empty": -3.16}, "HSE06-D3(BJ)": {"highest_filled": -6.58, "lowest_empty": -2.74}}, "dipole_e_Å": 0.04, "positions_Å": "N24 7.41 4.51 17.03; N39 4.43 4.52 15.25; In42 6.43 5.19 15.26; N44 6.43 7.31 15.26; N56 7.41 4.51 13.52"}, {"state": "In in the fourth atomic layer", "formula": "Ga₆₃InN₆₄H₁₆", "forms_relaxed_by_dft": 1, "bonded_neighbours_Å": {"In54": "N36 2.10, N52 2.11, N68 2.11, N56 2.11"}, "bader_charges_e": {"In54": 1.58}, "gap_eV": {"r²SCAN+rVV10": 3.01, "HSE06-D3(BJ)": 3.86}, "band_edges_from_the_vacuum_eV": {"r²SCAN+rVV10": {"highest_filled": -6.2, "lowest_empty": -3.19}, "HSE06-D3(BJ)": {"highest_filled": -6.62, "lowest_empty": -2.76}}, "dipole_e_Å": 0.02, "positions_Å": "N36 6.36 1.93 15.41; N52 9.33 1.92 13.66; In54 7.34 2.60 13.68; N56 7.33 4.72 13.66; N68 6.35 1.93 11.94"}, {"state": "In in the fifth atomic layer", "formula": "Ga₆₃InN₆₄H₁₆", "forms_relaxed_by_dft": 1, "bonded_neighbours_Å": {"In74": "N71 2.11, N88 2.11, N56 2.11, N76 2.11"}, "bader_charges_e": {"In74": 1.58}, "gap_eV": {"r²SCAN+rVV10": 3.03, "HSE06-D3(BJ)": 3.88}, "band_edges_from_the_vacuum_eV": {"r²SCAN+rVV10": {"highest_filled": -6.19, "lowest_empty": -3.16}, "HSE06-D3(BJ)": {"highest_filled": -6.61, "lowest_empty": -2.73}}, "dipole_e_Å": 0.02, "positions_Å": "N56 7.41 4.51 13.80; N71 4.42 4.51 12.08; In74 6.41 5.19 12.07; N76 6.42 7.31 12.08; N88 7.40 4.52 10.34"}]}, "run_times": ["r²SCAN+rVV10 relaxation in our DFT code, with the learned potential PET-MAD choosing the steps, 5 runs (144 atoms): 93 to 320 s each on 16 vCPUs (AMD EPYC, Intel Xeon).", "r²SCAN+rVV10 single point in our DFT code, with a search for lower electronic states, 5 runs (144 atoms): 143 to 360 s each on 16 vCPUs (AMD EPYC, AMD EPYC 9755, Intel Xeon).", "rev-vdW-DF2 single point in our DFT code, with a search for lower electronic states, 5 runs (144 atoms): 144 to 376 s each on 16 vCPUs (AMD EPYC, AMD EPYC 9755, Intel Xeon).", "RPBE single point in our DFT code, with a search for lower electronic states, 5 runs (144 atoms): 89 to 351 s each on 16 vCPUs (AMD EPYC, Intel Xeon).", "HSE06-D3(BJ) single point in our DFT code, with a search for lower electronic states, 5 runs (144 atoms): 894 to 2,611 s each on 16 vCPUs (AMD EPYC, AMD EPYC 9755, Intel Xeon).", "ωB97M-V single point in our DFT code, with a search for lower electronic states, 5 runs (144 atoms): 2,501 to 6,747 s each on 16 vCPUs (AMD EPYC, AMD EPYC 9755, Intel Xeon)."]}